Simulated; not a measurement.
{"formula": "Ni2Pd3Cu4", "space_group": "C2/m", "property": "electric field gradients and quadrupole couplings", "method": {"name": "r²SCAN", "program": "our DFT code", "known_error": "In our tests on 74 crystals, none a known magnet or with a U, 83 quadrupole couplings lay typically 10% from the measured ones, but small ones can be far off, and in four salts with nearly degenerate d orbitals Fe's Mössbauer splittings were mostly 1.6 to 3 times too large."}, "notes": ["The gradients are for atoms at rest. Vzz is the tensor's principal value of largest size. A coupling is the size of eQVzz/h, for the isotope's tabulated quadrupole moment Q (Stone, IAEA, INDC(NDS)-0833, 2021). A site's number counts its element's sites in the structure's order.", "The gradient at Ni is less sure than the known error says. In our repeats of gradients over 0.3 × 10²¹ V/m² that passed our other checks, our DFT code's and VASP's sizes differed by over a quarter at 17 of 48 sites of Ni and 12 of 44 of Ir, against 4% of all others.", "The gradients are those of the magnetic state, whose order, uneven filling of the orbitals or slight distortion can give a site a gradient or an asymmetry that the structure's symmetry forbids. Where it makes a site's atoms differ, the largest is given. An NQR line leaves out the hyperfine field of that order, which would split it.", "The remaining notes are on the crystal's structure and ground state.", "r²SCAN can give a metal moments that are too large, or that the real one lacks, and can choose the wrong order."], "caution": "Some of these results are doubtful; see the notes after them.", "structure": {"cell": {"a": 8.3, "b": 3.679, "c": 7.831, "beta": 109.27}, "sites": [["Ni", "4i", 0.3336, 0, 0.7799], ["Pd", "2a", 0, 0, 0], ["Pd", "4i", 0.331, 0, 0.4358], ["Cu", "4i", 0.004, 0, 0.6735], ["Cu", "4i", 0.3324, 0, 0.1067]], "relaxed_in": "r²SCAN", "starting_structure": "a calculated one from the Alexandria database"}, "values": {"sites": {"Ni": {"Vzz_1e21_V_per_m2": -5.62, "asymmetry": 0.03, "isotope": "61Ni", "quadrupole_coupling_size_MHz": 22.0, "highest_NQR_line_MHz": 11.0}, "Pd1": {"Vzz_1e21_V_per_m2": -3.12, "asymmetry": 0.17, "isotope": "105Pd", "quadrupole_coupling_size_MHz": 49.7, "highest_NQR_line_MHz": 14.8}, "Pd2": {"Vzz_1e21_V_per_m2": -2.85, "asymmetry": 0.02, "isotope": "105Pd", "quadrupole_coupling_size_MHz": 45.6, "highest_NQR_line_MHz": 13.7}, "Cu1": {"Vzz_1e21_V_per_m2": 0.47, "asymmetry": 0.5, "Vzz_axis": "at 77° to its shortest bond (to Pd)", "isotope": "63Cu", "quadrupole_coupling_size_MHz": 2.52, "highest_NQR_line_MHz": 1.31}, "Cu2": {"Vzz_1e21_V_per_m2": -0.64, "asymmetry": 0.26, "Vzz_axis": "at 85° to its shortest bond (to Cu)", "isotope": "63Cu", "quadrupole_coupling_size_MHz": 3.4, "highest_NQR_line_MHz": 1.72}}}, "ground_state": {"method": "r²SCAN", "program": "our DFT code", "energy_above_hull_meV_per_atom": 80, "magnetic_order": "antiferromagnetic"}, "notes_on_the_results": {"notes": ["At Cu1, a coarser mesh of k-points changes the gradient by 5%.", "By Löwdin's projections, Cu1's d orbitals hold 9.77 electrons, and dxy + dx²−y² − (dxz + dyz)/2 − dz² is +0.01, with z along the axis of Vzz; Cu2's d orbitals hold 9.77 electrons, and dxy + dx²−y² − (dxz + dyz)/2 − dz² is +0.01, with z along the axis of Vzz. These counts move charge from anions to cations, so they compare only between sites with like neighbours, and to about 0.03 electron. A positive imbalance makes Vzz more positive, but uneven p orbitals, which aren't counted, often outweigh it.", "The gradient at Pd1 and Pd2 is what is left of large parts that cancel. In our repeats of gradients over 0.3 × 10²¹ V/m² that passed our other checks, our DFT code's and VASP's sizes differed by over a quarter at 3 of 36 sites of Pd and 12 of 55 of Pt.", "At Ni, Pd1 and Pd2, a coarser mesh of k-points may change the gradient by up to a quarter, or by 0.04 × 10²¹ V/m² where it is small."]}, "run_times": {"this_property": ["Our DFT code, r²SCAN single point with electric field gradients, 2 runs (18 atoms, spin-polarised): 3.7 min (420 k-points) and 6.3 min (792 k-points) on 16 vCPUs (Intel Xeon).", "Our DFT code, r²SCAN single point (18 atoms, 432 k-points, spin-polarised): 4.9 min on 16 vCPUs (Intel Xeon).", "Together these used 4.0 vCPU-hours."]}}